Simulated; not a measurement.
{"formula": "BaLa2VN4", "space_group": "Cmcm", "property": "electric field gradients and quadrupole couplings", "method": {"name": "r²SCAN", "program": "dft", "known_error": "In our tests on 74 crystals, none a known magnet or with a U, 83 quadrupole couplings lay typically 10% from the measured ones, but small ones can be far off, and in four salts with nearly degenerate d orbitals Fe's Mössbauer splittings were mostly 1.6 to 3 times too large."}, "notes": ["The gradients are for atoms at rest. Vzz is the tensor's principal value of largest size. A coupling is the size of eQVzz/h, for the isotope's tabulated quadrupole moment Q (Stone, IAEA, INDC(NDS)-0833, 2021). A site's number counts its element's sites in the structure's order.", "The gradients are those of the magnetic state, whose order, uneven filling of the orbitals or slight distortion can give a site a gradient or an asymmetry that the structure's symmetry forbids. Where it makes a site's atoms differ, the largest is given. An NQR line leaves out the hyperfine field of that order, which would split it."], "caution": "Some of these results are doubtful; see the notes after them.", "structure": {"cell": {"a": 3.579, "b": 12.758, "c": 12.47}, "sites": [["Ba", "4c", 0, 0.09, 0.25], ["La", "8f", 0, 0.3697, 0.0411], ["V", "4c", 0, 0.8193, 0.25], ["N", "4a", 0, 0, 0], ["N", "4c", 0, 0.3897, 0.25], ["N", "8f", 0, 0.2592, 0.6328]], "relaxed_in": "r²SCAN", "starting_structure": "a calculated one from the Alexandria database"}, "values": {"sites": {"Ba": {"Vzz_1e21_V_per_m2": 14.2, "asymmetry": 0.7, "isotope": "137Ba", "quadrupole_coupling_size_MHz": 80.9, "highest_NQR_line_MHz": 43.6}, "La": {"Vzz_1e21_V_per_m2": -3.51, "asymmetry": 0.82, "isotope": "139La", "quadrupole_coupling_size_MHz": 17.5, "highest_NQR_line_MHz": 3.47}, "V": {"Vzz_1e21_V_per_m2": -5.23, "asymmetry": 0.68, "Vzz_axis": "along c", "isotope": "51V", "quadrupole_coupling_size_MHz": 6.57, "highest_NQR_line_MHz": 1.34}, "N1": {"Vzz_1e21_V_per_m2": 4.99, "asymmetry": 0.03, "isotope": "14N", "quadrupole_coupling_size_MHz": 2.47, "highest_NQR_line_MHz": 1.87}, "N2": {"Vzz_1e21_V_per_m2": -1.17, "asymmetry": 0.52, "isotope": "14N", "quadrupole_coupling_size_MHz": 0.577, "highest_NQR_line_MHz": 0.507}, "N3": {"Vzz_1e21_V_per_m2": -2.17, "asymmetry": 0.06, "isotope": "14N", "quadrupole_coupling_size_MHz": 1.07, "highest_NQR_line_MHz": 0.823}}}, "ground_state": {"method": "r²SCAN", "program": "dft", "energy_above_hull_meV_per_atom": 86, "magnetic_order": "ferromagnetic", "kind_of_order_is_decided_in_this_method": false}, "notes_on_the_results": {"notes": ["By Löwdin's projections, V's d orbitals hold 3.55 electrons, and dxy + dx²−y² − (dxz + dyz)/2 − dz² is −0.11, with z along the axis of Vzz. These counts move charge from anions to cations, so they compare only between sites with like neighbours, and to about 0.03 electron. A positive imbalance makes Vzz more positive, but uneven p orbitals, which aren't counted, often outweigh it.", "At Ba, La, N1, N2 and N3, a coarser mesh of k-points may change the gradient by up to a quarter, or by 0.04 × 10²¹ V/m² where it is small.", "Where the asymmetry is near 1, Vzz's sign and axis say little.", "The remaining notes are on the crystal's structure and ground state.", "The magnetic order is undecided, since the lowest states are too close to rank with confidence. DFT often gives a metal weak moments that the real one lacks, so this one's may not be real."]}, "run_times": {"this_property": ["r²SCAN single point with electric field gradients, 2 runs (16 atoms, spin-polarised): 21 s (324 k-points) and 1.9 min (648 k-points) on 16 vCPUs.", "r²SCAN single point (16 atoms, 300 k-points, spin-polarised): 1.7 min on 16 vCPUs (Intel Xeon).", "Together these used 63 vCPU-minutes."]}}